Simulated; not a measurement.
{"formula": "BaTe3", "space_group": "P-42_1m", "property": "point defect", "of": {"defect": "F on Te's site", "site": ["Te", "4e", 0.2001, 0.7001, 0.4961]}, "method": {"name": "DD-RSH-CAM supercell at one k-point, with the atoms held where r²SCAN+rVV10 left them after a search in PBEsol, and corrected for its size", "program": "VASP 6.6.1, with our DFT code for the band gap and the permittivities, and pydefect 0.10.1 for the correction", "known_error": "Seventeen donors' levels were 0.19 eV from measured ones on average, but the six deeper than 0.1 eV were 0.4 off and the worst 1.7."}, "notes": ["Charges from +1 to −1 were calculated, in a supercell of 48 atoms whose images lie 11.3 Å apart. There, at one mean-value k-point, away from Γ, VASP relaxed 13 defect structures with PBEsol, and then, with r²SCAN+rVV10, the best at each charge that the defect held. A relaxation stops, often at its first step in the second functional, once it is predicted to gain under 4 meV more in the first or 8 meV in the second, and that gain is counted. One that runs out of steps may have up to 50 meV left. The size correction (after Kumagai and Oba) uses a static permittivity of 20 to 25 by axis. Of two sites it is on the one that is lowest at a charge of +1, by 1.58 eV in PBEsol. Its other charges were started only there, and on another site its levels may differ.", "VASP then ran DD-RSH-CAM on four of the defect's structures and on the perfect cell, with the atoms held. Those are the states that were stable in r²SCAN or might become so, and the hybrid hasn't tested any other charge. The valence-band top is the perfect cell's highest level, moved by r²SCAN's step from its k-point to the true top, and the gap of 1.5 eV is DD-RSH-CAM's by our DFT code. These values leave out spin–orbit coupling, which narrows the ground state's gap by 0.10 eV. DD-RSH-CAM's share of exact exchange falls from 100% at short range to 9% at long range, which is the inverse of the crystal's electronic permittivity, and is half way between at 0.4 Å.", "Only the nearest neighbours are listed, so longer bonds may be left out.", "The remaining notes are on the crystal's structure and ground state.", "Without spin–orbit coupling, a narrow gap in r²SCAN+rVV10 of a compound of Sb, Te, Hg or Tl can be too wide as well as too narrow."], "caution": "Some of these results are doubtful; see the notes after them.", "structure": {"cell": {"a": 7.967, "c": 4.415}, "sites": [["Ba", "2a", 0, 0, 0], ["Te", "2c", 0, 0.5, 0.1175], ["Te", "4e", 0.2001, 0.7001, 0.4961]], "relaxed_in": "r²SCAN+rVV10", "starting_structure": "a calculated one from the Materials Project"}, "values": {"host_band_gap_eV": 1.47, "stable_charges": [1, 0, -1], "transition_levels": [{"charges": "+1/0", "above_valence_band_eV": 0.46, "below_conduction_band_eV": 1.02}, {"charges": "0/-1", "above_valence_band_eV": 0.57, "below_conduction_band_eV": 0.9}]}, "ground_state": {"method": "r²SCAN+rVV10", "program": "our DFT code", "energy_above_hull_meV_per_atom": 0, "magnetic_order": "none"}, "notes_on_the_results": {"notes": ["As the Fermi level rises through the gap, the defect's charge goes from +1 to 0, then −1. (+1/0) lies 0.46 eV above the valence-band top and 1.02 eV below the conduction-band bottom. (0/−1) lies 0.57 eV above the valence-band top and 0.90 eV below the conduction-band bottom.", "Counting from the valence-band top, the study from r²SCAN+rVV10's energies, in HSE06's gap of 1.5 eV, has (+1/0) at 0.52 eV; (0/−1) at 0.55 eV. That puts (+1/0) 0.98 eV and (0/−1) 0.94 eV below HSE06's conduction-band bottom. That study's energy at a charge of 0 isn't plain r²SCAN's, whose self-interaction tends to spread a carrier. The trapped hole's energy is taken from its orbital, as calculated in the same structure without that carrier.", "At a charge of +1, it has 2 Ba at 2.57 Å and 1 Te at 2.83 Å, where Te had 1 Te at 2.81 Å (of which 1 Te is now 4.15 Å away), and lies 1.3 Å off the site. At a charge of 0, with one unpaired electron and 75% of the atoms' spin on two Te, it has 2 Ba at 2.47 Å, where Te had 1 Te at 2.81 Å (of which 1 Te is now 3.46 Å away), and lies 1.2 Å off the site. At a charge of −1, it has 2 Ba at 2.44 Å, where Te had 1 Te at 2.81 Å (of which 1 Te is now 3.43 Å away), and lies 1.4 Å off the site.", "With self-interaction taken out, the study in r²SCAN traps a hole 0.55 eV from the valence-band top, at a charge of 0. Methods can differ by half an eV or more on such a carrier, even on one structure.", "The charge 0 is stable by only 0.05 eV, which is within this method's error, so it may not be stable at all."]}, "run_times": {"this_property": ["Our DFT code, r²SCAN DFPT permittivity and Born charges with their ground state (8 atoms, 80 k-points, further k-points of its own for the field's response): 21 s on 16 vCPUs (AMD EPYC).", "Our DFT code, RPA@r²SCAN dielectric matrix at one q-point with its ground state (8 atoms, 2 k-points, 1,169 empty bands, 150 eV screening cutoff): 23 s on 16 vCPUs (AMD EPYC).", "Our DFT code, DD-RSH-CAM single point (8 atoms, 54 k-points): 55 s on 16 vCPUs (AMD EPYC).", "Our DFT code, DD-RSH-CAM's screened stand-in single point with band energies (8 atoms, 54 k-points, bands at 6 k-points): 2.3 min on 16 vCPUs (AMD EPYC).", "Our DFT code, r²SCAN single point, 2 runs (8 atoms): 7 s (45 k-points) and 15 s (160 k-points) on 4 vCPUs (AMD EPYC).", "Our DFT code, r²SCAN single point with band energies, 5 runs (8 atoms): from 9 s (45 k-points, bands at 13 k-points) to 17 s (45 k-points, bands at 41 k-points) on 4 vCPUs, summing to 69 s.", "Our DFT code, HSE06 single point with band energies (8 atoms, 54 k-points, bands at 6 k-points): 2.2 min on 16 vCPUs (AMD EPYC).", "Our DFT code, r²SCAN DFPT Γ-point phonons, permittivity and Born charges with their ground state (8 atoms, 80 k-points, further k-points of its own for the field's response): 3.0 min on 4 vCPUs (Intel Xeon 6975P-C).", "pydefect, finite-size charge corrections, 26 runs: 2 to 4 s each on 4 vCPUs (AMD EPYC), summing to 80 s.", "Its runs, timed or not, include those on the perfect crystal, and the semilocal search for the defect's structures."]}}